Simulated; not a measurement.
{"formula": "La3Al2RhO9", "space_group": "P-3m1", "property": "refractive index and optical absorption", "method": {"name": "r²SCAN by independent particles, moved to HSE06's gap, without excitons, local fields, phonons or spin–orbit coupling", "program": "dft", "known_error": "In our tests on 54 crystals with direct gaps over 1.2 eV, it missed the refractive index measured below the gap by 3% on average, while Abbe numbers were about a quarter too high, and absorption near the edge was often only half the measured."}, "notes": ["r²SCAN misplaces the f levels of La, so the transitions from or to them are unreliable.", "If this gap lies between the filled and the empty d levels of Rh, excitations within that shell can absorb light far below it.", "The onsets share the error of HSE06's gap. In our tests on 13 compounds of Ru, Rh or Os without moments, to which it gave under 2.3 eV, HSE06's gap was always wider than the measured one, by 0.35 eV on average.", "The remaining notes are on the crystal's structure and ground state.", "In our tests on compounds of Rh, Ir, Pd, Pt or Au with oxygen or a halogen, the gap in r²SCAN was typically 30 to 50% narrower than HSE06's, which may itself be too wide."], "values": {"refractive_index_at_long_wavelengths": 2.14, "electronic_permittivity": 4.57, "refractive_index_at_589_nm": 2.18, "refractive_index_at_589_nm_by_polarisation": {"across c": 2.18, "along c": 2.19}, "birefringence_at_long_wavelengths": 0.005, "birefringence_at_589_nm": 0.006, "abbe_number": 35, "onset_of_direct_absorption_at_1_per_μm_eV": 4.11, "onset_above_band_gap_eV": 0.59, "onset_of_direct_absorption_at_10_per_μm_eV": 4.91, "direct_absorption_at_589_nm_per_μm": 0, "efficiency_of_an_ideal_solar_cell_0.5_μm_thick_by_direct_absorption_percent": 0.0}, "structure": {"cell": {"a": 5.419, "c": 6.669}, "sites": [["La", "1a", 0, 0, 0], ["La", "2d", "1/3", "2/3", 0.3372], ["Al", "2d", "1/3", "2/3", 0.8431], ["Rh", "1b", 0, 0, 0.5], ["O", "3e", 0.5, 0, 0], ["O", "6i", 0.1722, 0.8278, 0.6757]], "relaxed_in": "r²SCAN", "starting_structure": "a calculated one from the Alexandria database"}, "ground_state": {"method": "r²SCAN", "program": "dft", "energy_above_hull_meV_per_atom": 43, "magnetic_order": "none"}, "notes_on_the_results": {"notes": ["Every transition is moved up by 1.54 eV, which makes the least direct gap 3.98 eV, as in HSE06. The band gap in HSE06 is 3.52 eV, and without phonons nothing is absorbed between the two.", "The transition across r²SCAN's least direct gap, at L, is forbidden or nearly so: its Kane energy 2|p|²/m is under 0.01 eV. The first transition at that point whose mean Kane energy is 1 eV or more lies 2.38 eV higher.", "Some polarisation reaches 1 per μm at 4.07 eV, and at 4.18 eV all of them do, a spread of 0.11 eV. By axis, it is first reached at 4.18 eV across c and 4.07 eV along c.", "Up to 11 eV, the mean ε₂, smoothed by 0.1 eV, has peaks of 2.0 at 5.2 eV, 6.0 at 7.3 eV and 6.5 at 9.2 eV."]}, "run_times": {"this_property": ["HSE06 single point with band energies (15 atoms, 72 k-points, bands at 1 k-point): 15 s on 16 vCPUs (AMD EPYC).", "r²SCAN single point with independent-particle optics (15 atoms, 5×5×5 k-mesh, 136 bands, k·p interpolation between the k-points): 57 s on 4 vCPUs (AMD EPYC).", "r²SCAN single point with independent-particle optics (15 atoms, 5×5×5 k-mesh, 1 k-point for the optics, 62 empty bands): 14 s on 4 vCPUs (AMD EPYC).", "Together these used 8.7 vCPU-minutes."]}}